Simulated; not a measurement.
{"formula": "ZnAlSbTe", "space_group": "R3m", "property": "second-order optical susceptibility", "method": {"name": "r²SCAN perturbation theory to third order, for the electrons at low frequency with the ions held, on the structure from r²SCAN+rVV10", "program": "The DFT code, with our own scripts for the figures over directions", "known_error": "In our tests on 17 crystals with gaps over 1.5 eV in r²SCAN, a main entry was typically 15% from the one measured with infrared light and at worst 3 times it, in NaNO₂, and small entries were far rougher."}, "notes": ["The response has local fields but no excitons, and keeps r²SCAN's own gap, which is about 1.7 eV on its k-mesh, though a mesh can miss the band edges.", "d is half of χ⁽²⁾, in Voigt's notation with x along a and z along c. Symmetry, and Kleinman's at low frequency, gives the entries that aren't listed, and all change sign in the inverted crystal.", "A powder's d is Kurtz and Perry's root mean square over orientations, which ignores phase matching. The largest d is a size, without its sign.", "The values leave out spin–orbit coupling.", "The remaining notes are on the crystal's structure and ground state.", "The gap in r²SCAN+rVV10 is typically 20 to 30% too narrow, by our tests.", "With spin–orbit coupling a gap in r²SCAN+rVV10 is usually too narrow, so it needn't be nearer the real one than the gap without."], "structure": {"cell": {"a": 4.33, "c": 21.197}, "sites": [["Zn", "3a", 0, 0, 0], ["Al", "3a", 0, 0, 0.4969], ["Sb", "3a", 0, 0, 0.1229], ["Te", "3a", 0, 0, 0.6225]], "relaxed_in": "r²SCAN+rVV10", "starting_structure": "a calculated one from the Alexandria database"}, "values": {"powder_d_pm_per_V": 51.1, "largest_d_with_pump_and_harmonic_polarised_alike_pm_per_V": 71.5, "light_polarised_for_that_d": "along c", "d_pm_per_V": {"d33": 71.5, "d22": -46.5, "d31": -36.9}, "refractive_indices_for_light_polarised": {"across c": 2.993, "along c": 3.024}, "miller_ratio_pm_per_V": 0.099}, "ground_state": {"method": "r²SCAN+rVV10", "program": "dft", "energy_above_hull_meV_per_atom": 9, "magnetic_order": "none"}, "notes_on_the_results": {"notes": ["Miller's ratio is the powder's d over the cube of the mean linear susceptibility. The run bounds its own numerical error at 0.12 pm/V in an entry of d."]}, "run_times": {"this_property": ["r²SCAN DFPT Raman tensors and χ⁽²⁾ with their ground state (4 atoms, 6×6×6 k-mesh, 11×11×11 k-mesh for the density and further k-points of its own for the field's response): 2.0 min on 16 vCPUs (AMD EPYC)."]}}